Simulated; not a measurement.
{"material": "amorphous Hf₇₁Al₁₆Ta₈Zr₅ oxide", "nominal_atomic_percent": {"Al": 5.41, "Hf": 23.99, "O": 66.22, "Ta": 2.7, "Zr": 1.69}, "how_its_cells_were_made": "The learned potential PET-MAD-S 1.6 cooled 6 melts of about 100 atoms (starting temperature 3900 to 4400 K) at 86 to 97 K/ps, with its pressure corrected to DFT's, to 45% of their starting temperature, and then to 300 K in a few ps. VASP, in r²SCAN+rVV10 without spin, then relaxed each glass's atoms and volume at 0 K. Springs kept the hot anions from pairing. So fast a quench leaves more disorder than a real glass has, and the composition may really crystallise or unmix.", "cell": "Number 2 of 6. One cell's values scatter about the glass's.", "atoms_in_the_cell": {"Al": 6, "Hf": 24, "O": 66, "Ta": 2, "Zr": 2}, "structure": {"method": "A learned potential's quench, last relaxed in r²SCAN+rVV10 by our DFT code.", "cubic_cell_side_angstrom": 10.564, "positions_angstrom": {"Al": [[1.97, 1.28, 2.15], [3.79, 2.46, 5.83], [3.44, 6.22, 7.56], [5.33, 4.59, 5.46], [0.26, 5.56, 0.55], [8.56, 7.97, 1.25]], "Hf": [[8.39, 4.17, 6.55], [3.75, 3.81, 10.44], [7.21, 3.24, 1.13], [2.34, 4.23, 3.05], [5.96, 1.94, 8.24], [5.8, 5.88, 2.11], [6.42, 6.35, 9.35], [4.15, 7.26, 4.75], [4.33, 9.65, 8.85], [9.92, 3.1, 3.79], [6.87, 9.61, 5.47], [10.08, 1.84, 10.27], [10.46, 9.94, 4.08], [9.11, 0.96, 7.07], [5.13, 9.45, 1.89], [8.65, 6.95, 4.03], [0.86, 4.29, 8.7], [2.0, 1.18, 8.09], [8.04, 0.18, 2.19], [4.84, 2.02, 3.02], [7.62, 9.58, 9.49], [1.39, 8.77, 7.49], [1.4, 7.41, 2.75], [2.97, 10.2, 5.02]], "O": [[0.95, 2.76, 2.53], [4.9, 7.73, 2.76], [3.28, 2.73, 1.74], [6.95, 4.05, 5.3], [0.14, 2.34, 8.36], [0.14, 8.35, 9.23], [9.37, 5.23, 4.81], [2.28, 1.77, 6.25], [6.03, 0.21, 9.45], [3.81, 5.32, 1.41], [4.97, 3.21, 6.85], [2.01, 5.32, 10.18], [7.47, 7.73, 5.31], [3.05, 9.89, 7.11], [2.05, 9.97, 9.41], [0.97, 0.78, 0.66], [5.49, 7.05, 0.44], [10.15, 7.14, 1.28], [7.8, 2.84, 7.93], [4.07, 1.1, 8.34], [1.96, 7.86, 0.78], [4.87, 9.03, 5.44], [6.33, 1.38, 1.89], [10.26, 4.82, 7.14], [9.33, 9.63, 0.5], [8.57, 3.72, 2.5], [6.54, 10.18, 3.57], [5.4, 5.78, 4.08], [1.13, 9.49, 5.57], [4.47, 1.15, 4.85], [3.11, 7.67, 8.64], [8.1, 7.49, 10.05], [2.49, 7.26, 6.27], [10.4, 3.75, 0.06], [4.74, 5.99, 6.41], [9.48, 1.07, 3.29], [8.93, 10.22, 5.48], [6.93, 0.51, 6.93], [2.8, 8.6, 3.77], [10.51, 7.35, 6.85], [0.34, 0.02, 7.57], [2.19, 4.99, 7.31], [6.96, 5.03, 0.27], [5.74, 3.79, 2.36], [4.13, 9.12, 0.21], [1.06, 5.43, 2.12], [10.22, 5.87, 9.45], [7.65, 6.74, 2.31], [7.81, 5.88, 7.85], [5.88, 8.28, 8.67], [8.79, 0.64, 9.06], [2.41, 2.87, 9.33], [8.44, 1.66, 0.76], [8.85, 8.92, 2.98], [0.75, 9.35, 2.23], [0.07, 7.49, 4.23], [4.45, 5.49, 9.13], [5.5, 2.93, 10.03], [7.0, 9.28, 1.03], [1.6, 0.62, 3.78], [2.52, 6.08, 4.02], [3.96, 3.6, 4.44], [1.08, 4.05, 4.64], [3.75, 0.38, 2.34], [8.43, 8.76, 7.84], [9.36, 2.51, 5.71]], "Ta": [[9.3, 7.11, 8.29], [0.74, 9.29, 0.25]], "Zr": [[0.93, 5.8, 5.71], [3.51, 6.94, 10.53]]}}, "density": {"method": "The volume that VASP's r²SCAN+rVV10 gave after the learned potential's quench.", "known_error": "It was 4% from the measured density (root mean square) in 45 oxide glasses and dense films.", "g_per_cm3": 8.52}, "thermal_conductivity": {"method": "Calculated by the harmonic theory of Allen and Feldman, in r²SCAN+rVV10 without spin, by our plane-wave PAW DFT code. That relaxed the cell's atoms again at its volume, to 0.003 eV/Å, and found its force constants by perturbation theory, at 500 eV and Γ. They were interpolated to 4×4×4 wavevectors, with the long-ranged forces of the Born charges. A mode's diffusivity sums its couplings to the others by the heat flux, and we gave that sum's delta function a Gaussian's standard deviation of 1.2 meV, which is four spacings of the lower half of the modes. The modes have Bose–Einstein statistics, and the structure is frozen at every temperature. Anharmonicity, the long free paths of sound waves, any electrons' heat and a film's interfaces are left out.", "known_error": "It usually reads low, and it failed its check on films. For about 55 bulk oxide glasses at room temperature, it gave a median 0.8 of the measured value, and 0.65 to 1.1 for eight in ten. About a quarter of those were measured as diffusivities, which we multiplied by our own heat capacities. For 19 oxide and nitride films the median was 0.8 too, but that range was 0.5 to 1.6, and it predicted the changes between one laboratory's films no better than assuming none. In–Zn and In–Ga–Zn oxides read 0.45 to 0.75, and no oxide of Hf or Zr could be checked. Other temperatures are nearly unchecked, and the cold values can be much lower still, as Si₃N₄'s was at 100 K.", "at_300_k_w_per_m_k": 0.871, "along_x_y_and_z_at_300_k_w_per_m_k": [0.882, 0.907, 0.822], "by_temperature_w_per_m_k": {"100 K": 0.403, "150 K": 0.569, "200 K": 0.7, "250 K": 0.799, "300 K": 0.871, "400 K": 0.962, "500 K": 1.01, "600 K": 1.04}}, "dielectric_response": {"method": "Perturbation theory in r²SCAN+rVV10 by our DFT code, on a shifted 2×2×2 mesh, with the ions' part from the harmonic modes at Γ. One soft mode can dominate that part in a cell.", "known_error": "These weren't themselves checked against measurements. In 356 oxide cells both constants were a median 2% above those of a method in VASP, whose static constant erred by about 25% against measured oxides. That one was 1.6 to 1.8 times too high for five of nine films with much La or Zr, and only 0.4 to 0.6 of the four highest measured constants, those of Nb₂O₅, SrTa₂O₆, LaLuO₃ and a bismuth borate.", "electronic_dielectric_constant": 4.29, "static_dielectric_constant": 18.9, "mean_born_charges_e": {"Al": 3.08, "Hf": 4.95, "O": -2.42, "Ta": 6.1, "Zr": 5.02}}, "run_times": ["r²SCAN+rVV10 relaxation, perturbation theory with a field and Allen–Feldman sums in our DFT code (100 atoms): 740 s on 16 vCPUs (AMD EPYC)."]}